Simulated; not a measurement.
{"formula": "Sc5ZrCo6", "space_group": "Cmmm", "property": "Bader charges", "method": {"name": "r²SCAN, with Bader's analysis of the density", "program": "our DFT code", "known_error": "In our tests on over 100 crystals, our DFT code's and VASP's mean charges of an element differed by 0.01 e in the median, and by about 0.3 e at most, in perchlorates, where our DFT code's match a calculation with all the electrons."}, "notes": ["A Bader charge is not an oxidation state: in a salt it's usually smaller, and in an alloy it also counts how the atoms share the space.", "Our own script averages the atoms' charges, and gives any maximum of the density on a bond between two like atoms of a non-metal or metalloid to those atoms.", "Electrons between the atoms, as in an electride, count as an atom's unless the density has a maximum there.", "The remaining notes are on the crystal's structure and ground state.", "r²SCAN can give a metal moments that are too large, or that the real one lacks, and can choose the wrong order."], "structure": {"cell": {"a": 4.455, "b": 13.361, "c": 6.301}, "sites": [["Sc", "2a", 0, 0, 0], ["Sc", "4i", 0, 0.3332, 0], ["Sc", "4j", 0, 0.3314, 0.5], ["Zr", "2d", 0, 0, 0.5], ["Co", "4l", 0, 0.5, 0.2541], ["Co", "8n", 0, 0.1651, 0.2509]], "relaxed_in": "r²SCAN", "starting_structure": "a calculated one from the Alexandria database"}, "values": {"mean_charges_e": {"Sc": 1.43, "Zr": 1.3, "Co": -1.41}, "mean_basin_volumes_Å3": {"Sc": 10.7, "Zr": 14.3, "Co": 19.9}}, "ground_state": {"method": "r²SCAN", "program": "our DFT code", "energy_above_hull_meV_per_atom": 0, "magnetic_order": "ferromagnetic"}, "run_times": {"this_property": ["Our DFT code, r²SCAN single point with Bader charges (12 atoms, 576 k-points, spin-polarised): 53 s on 16 vCPUs (AMD EPYC)."]}}